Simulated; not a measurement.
{"step": "MoO2I2* → MoOI2* + O*", "face": "Mo(321)", "about": "Part of a network of reactions for the thermal atomic layer deposition of Mo on itself. The slab was cut from the crystal at rev-vdW-DF2's lattice (a = 3.149 Å), and is 8.2 Å thick, with its lowest 45% of atoms held. It has narrow (110) terraces, between close-packed steps. In rev-vdW-DF2's tests of this slab with Cl, CO and an adatom, a finer k-mesh than the energies' moved an energy of adsorption by up to 0.02 eV (0.9%), a wider cell (where the site was the same) by 0.010 eV (0.5%), and more held layers by 0.007 eV (0.4%), where the percentages are of those energies' mean size.", "method": "Plane-wave PAW DFT in our DFT code. rev-vdW-DF2 made the structures and vibrations, from starts that learned potentials proposed, and r²SCAN+rVV10, optB88-vdW and RPBE are single points on those structures. optB88-vdW is close kin to rev-vdW-DF2, so their agreement shows little, and RPBE has no dispersion, so it binds large fragments too weakly. A star marks what is adsorbed. Each fragment is alone in its cell on a clean face, where a film that grows is crowded and rough. Energies are electronic, with no zero-point energy unless they say so. The slab is Mo66, with its lowest 30 atoms held, in a cell of 1.11 nm² by 25 Å, with a dipole correction. Its k-mesh is 2×2 shifted for structures and 3×3 for energies, which are extrapolated from a Gaussian smearing of 0.2 eV. Each energy had a search for lower electronic states. rev-vdW-DF2's also tested for a magnet, and the other methods have spin only where it found one. Wavenumbers are with the slab held still, so by the reduced mass the stretch of a bond to one of its atoms is too low, by up to about half where that atom is much the lighter. Reactants and products are each at their lowest found, and apart, from runs that aren't among those timed here. For a metal complex that any cycle doses, a whole silane, H2, O2, O3 and N2O, that is only among the forms in which it lands from the gas. Free molecules and solids were relaxed in rev-vdW-DF2 too, in cells and meshes of their own, and each method has one cutoff for them and the slab. Atoms count as bonded within 1.22 times the sum of their covalent radii plus 0.1 Å, and hollows of different stacking aren't told apart.", "search": "The learned potential PET-MAD began 18 scans and 40 guesses with the bonds half made, and refined the lowest, which it also tried at 24 other places. Another learned potential climbed from 32 copies of the lowest tops. DFT tried 4 of the lowest paths, and a lower one may exist. Moves between sites and conformers are taken to be faster than the step. One calculator jumped between all these structures, which is the likely cause of any warning on its trajectory's energy.", "known_errors": ["Against 15 barriers of small molecules on Ru, Rh, Ir and NiAl, derived from measurements (three are those of functionals that match molecular beams, one of them RPBE), the mean absolute error was 0.41 eV (46% of the mean size) in rev-vdW-DF2, 0.50 (55%) in r²SCAN+rVV10, 0.35 (39%) in optB88-vdW and 0.16 (18%) in RPBE. On average rev-vdW-DF2 put the 7 from the gas 0.56 eV (77%) too low, the 5 splittings on the surface 0.29 eV (31%) too low and the 3 recombinations 0.28 eV (22%) too high. In rev-vdW-DF2, 29 differences between them of over 0.2 eV (0.87 on average) were 58% off, and 86% had the right sign. So rev-vdW-DF2 missed our pass mark (0.2 eV and 25%, with differences under 50% off and 85% right in sign). RPBE met it. Trends between faces are barely tested. No measured case had a halogen, a precursor or a large ligand, or was on Mo or a silicide.", "In all 26 whole reactions that were checked against tabulated enthalpies (of metal halides, carbonyls and RuO₄), all four methods put the way from the gaseous precursor to the film too far uphill, by a mean 1.6 to 1.9 eV a molecule (47% to 57% of the mean size). Their spread doesn't show this error, and how it's shared among the steps is unknown.", "A random 162 steps were searched again on PET-MAD alone, about three times as hard and from another seed. In rev-vdW-DF2 its top was over 0.1 eV lower (about 14% of a typical barrier) in 24, and that much higher in 11. Only 10 of the lower ones were converged saddles that lead to the products, and those were at most 0.5 eV lower.", "As a test of the program alone, VASP made r²SCAN+rVV10 single points on the same structures for 1099 steps of smaller fragments without spin. Its barriers differed from our DFT code's by a mean 0.004 eV (0.6% of their mean size), and by at most 0.03."], "outcome": "The top is a saddle that was converged on DFT's forces, with a negative curvature along its mode. DFT relaxations from its two sides gave the structures before and after it. Those could stop at 0.05 eV/Å, so either may be a shelf and no true minimum.", "top_above_the_reactants_eV": {"rev-vdW-DF2": 0.19, "r²SCAN+rVV10": 0.18, "optB88-vdW": 0.15, "RPBE": 0.09, "range": "0.10 eV, 66% of their mean size (0.04 eV without RPBE)"}, "top_above_the_free_molecule_eV": {"rev-vdW-DF2": -6.87, "r²SCAN+rVV10": -7.63, "optB88-vdW": -6.74, "RPBE": -4.72, "range": "2.91 eV, 45% of their mean size (0.89 eV without RPBE)", "signs": "agree"}, "reaction_energy_eV": {"rev-vdW-DF2": -0.68, "r²SCAN+rVV10": -0.75, "optB88-vdW": -0.67, "RPBE": -0.84, "range": "0.17 eV, 23% of their mean size (0.08 eV without RPBE)", "signs": "agree"}, "rates": {"about": "By transition-state theory, at kT/h over the highest in free energy of the top and the two sides, with no tunnelling, diffusion or count of equivalent paths. Where two fragments meet, a constant is per site, and is to be multiplied by both coverages. The adsorbate's atoms vibrate harmonically on a rigid slab, with imaginary modes and those under 50 cm⁻¹ raised to that, which understates the entropy of what is loosely bound.", "°C": [200, 300, 400], "forward": {"rev-vdW-DF2_zero_point_change_to_the_top_eV": -0.01, "rev-vdW-DF2_prefactor_over_the_top_at_300_°C_per_s": "3.0e+12", "log10_rate_constant_per_s": {"rev-vdW-DF2": [10.5, 10.8, 11.1], "r²SCAN+rVV10": [10.6, 11.0, 11.2], "optB88-vdW": [10.9, 11.2, 11.4], "RPBE": [11.6, 11.8, 11.9], "range": [1.1, 1.0, 0.8], "range_without_RPBE": [0.4, 0.4, 0.3]}}, "backward": {"rev-vdW-DF2_zero_point_change_to_the_top_eV": 0.0, "rev-vdW-DF2_prefactor_over_the_top_at_300_°C_per_s": "1.9e+12", "log10_rate_constant_per_s": {"rev-vdW-DF2": [3.0, 4.6, 5.8], "r²SCAN+rVV10": [2.4, 4.1, 5.3], "optB88-vdW": [3.6, 5.1, 6.2], "RPBE": [2.4, 4.1, 5.3], "range": [1.2, 1.0, 0.9], "range_without_RPBE": [1.2, 1.0, 0.9]}}, "from_the_gas": {"about": "Of an ideal gas that is trapped at every collision, and then either leaves or takes this step, on 15 sites a nm².", "collisions_per_site_and_s_at_10_Pa": [4100.0, 3800.0, 3500.0], "log10_chance_per_collision": {"rev-vdW-DF2": [0.0, 0.0, 0.0], "r²SCAN+rVV10": [0.0, 0.0, 0.0], "optB88-vdW": [0.0, 0.0, 0.0], "RPBE": [0.0, 0.0, 0.0], "range": [0.0, 0.0, 0.0], "range_without_RPBE": [0.0, 0.0, 0.0]}}}, "in_rev-vdW-DF2": {"apart": {"MoO2I2*": "Mo to 6 Mo; I to 1 Mo; I to 3 Mo; O to 3 Mo; O to 2 Mo", "MoOI2*": "Mo to 6 Mo; I to 3 Mo (×2); O to 2 Mo", "O*": "O to 3 Mo"}, "along_the_path": {"before": {"eV_against_the_top_on_the_structures_mesh": -0.02, "parting_Mo1–O5_Å": 2.15, "bonded": "Mo to 5 Mo; I to 1 Mo; I to 3 Mo; O to 3 Mo; O to 2 Mo"}, "top": {"eV_against_the_top_on_the_structures_mesh": 0.0, "parting_Mo1–O5_Å": 2.37, "bonded": "Mo to 6 Mo; I to 1 Mo; I to 3 Mo; O to 3 Mo; O to 2 Mo"}, "after": {"eV_against_the_top_on_the_structures_mesh": -0.51, "parting_Mo1–O5_Å": 3.52, "bonded": "Mo to 6 Mo; I to 1 Mo; I to 3 Mo; O to 3 Mo; O to 2 Mo"}}, "at_the_top": {"bonds_to_the_slab_Å": {"Mo1–Mo(s)": [2.64, 2.65, 2.69, 2.83, 3.28, 3.4], "I2–Mo(s)": [2.76], "I3–Mo(s)": [2.92, 2.95, 3.19], "O4–Mo(s)": [2.05, 2.11, 2.22], "O5–Mo(s)": [1.96, 2.06]}, "own_bonds_Å": {"Mo1–I2": 2.86, "Mo1–I3": 3.0, "Mo1–O4": 2.05, "Mo1–O5": 2.37}, "bader_charge_e": -2.27, "bader_charges_e": {"Mo1": 0.71, "I2": -0.41, "I3": -0.41, "O4": -1.1, "O5": -1.05}, "work_function_eV": {"clean": 4.45, "with_it": 4.49}, "d_band_centre_of_the_bonded_atoms_when_clean_eV": -0.19, "largest_move_of_a_slab_atom_Å": 0.19, "wavenumbers_cm-1": "71i 32 38 64 79 101 116 156 189 197 275 285 479 494 543", "structure_Å": "Mo1 0.00 0.00 0.87; I2 -2.23 0.38 2.62; I3 0.87 2.63 2.03; O4 1.89 -0.55 0.31; O5 0.11 -2.31 1.39; Mo(s) -1.19 0.58 -1.41; Mo(s) 0.84 -1.32 -1.49; Mo(s) 1.81 1.24 -0.69; Mo(s) -0.23 3.02 -0.69; Mo(s) -3.18 -0.24 0.10; Mo(s) -1.34 -2.14 0.09; Mo(s) 2.78 3.52 0.01; Mo(s) 3.74 -0.76 -0.68; Mo(s) 0.80 -3.79 0.13"}}, "notes": ["Past the top further bonds part, to give MoOI* + I* + O*, so the path doesn't end at the equation's products, and any backward rate follows only from detailed balance."], "doubts": ["Some of these results are doubtful; see the notes after them."], "notes_on_the_results": {"doubts": ["MoOI2* is 0.18 eV higher in rev-vdW-DF2 in the lowest pose found with no bond past the usual limit.", "On PET-MAD the molecule broke as it landed in 84 of 112 tries, so it probably also has a faster way to split than this one."]}, "run_times": ["a search for a fragment's poses with the learned potential PET-MAD (71 atoms): 1,011 s on 16 vCPUs (AMD EPYC).", "a search for a step's saddles with the learned potential PET-MAD (71 atoms): 445 s on 16 vCPUs (AMD EPYC).", "rev-vdW-DF2 search for a saddle and its ends in our DFT code, with the learned potential PET-MAD choosing the steps, 2 runs (71 atoms): 841 to 869 s each on 16 vCPUs (AMD EPYC).", "rev-vdW-DF2 relaxation of a slab in our DFT code (66 atoms): 29 s on 16 vCPUs (AMD EPYC).", "rev-vdW-DF2 single point on a slab in our DFT code, with a search for lower electronic states, 3 runs (66 to 71 atoms): 16 to 510 s each on 16 vCPUs (AMD EPYC, Intel Xeon).", "r²SCAN+rVV10 single point on a slab in our DFT code, with a search for lower electronic states, 2 runs (66 to 71 atoms): 117 to 143 s each on 16 vCPUs (AMD EPYC).", "optB88-vdW single point on a slab in our DFT code, with a search for lower electronic states, 2 runs (66 to 71 atoms): 36 to 65 s each on 16 vCPUs (AMD EPYC).", "RPBE single point on a slab in our DFT code, with a search for lower electronic states, 2 runs (66 to 71 atoms): 34 to 55 s each on 16 vCPUs (AMD EPYC).", "searches for saddles and their ends with a learned potential, and not DFT (71 atoms): 8 s on one shared H100.", "rev-vdW-DF2 force constants of an adsorbate by finite differences in our DFT code (71 atoms): 419 s on 16 vCPUs (AMD EPYC)."]}